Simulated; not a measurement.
{"formula": "Sc4Ge2C", "space_group": "I4/mmm", "property": "plasma frequency and Fermi velocity", "method": {"name": "r²SCAN", "program": "The DFT code and BoltzTraP2 26.3.1", "known_error": "In our tests on 28 metals, its plasma frequencies missed the measured ones by 13% in the median and were mostly too high, most of all in the magnets Fe and FeSn, at 1.7 and 2.6 times the measured."}, "notes": ["BoltzTraP2 interpolated the bands from 957 irreducible k-points. The sums over the Fermi surface are at 300 K, without spin–orbit coupling. The plasma frequency is Drude's, unscreened. All electrons are taken to have one mean free path λ, which isn't calculated. Correlations that make electrons heavier are left out."], "caution": "Some of these results are doubtful; see the notes after them.", "structure": {"cell": {"a": 4.329, "c": 14.18}, "sites": [["Sc", "4c", 0, 0.5, 0], ["Sc", "4e", 0, 0, 0.1638], ["Ge", "4e", 0, 0, 0.3605], ["C", "2a", 0, 0, 0]], "relaxed_in": "r²SCAN", "starting_structure": "a calculated one from the Open Quantum Materials Database"}, "values": {"plasma_frequency_eV": 1.29, "rms_fermi_velocity_1e5_m_per_s": 3.87, "resistivity_times_mean_free_path_1e-16_ohm_m2": 126, "lowest_plasma_frequency_eV": 1.18, "highest_plasma_frequency_eV": 1.47, "resistivity_times_mean_free_path_along_best_axis_1e-16_ohm_m2": 110, "resistivity_times_mean_free_path_along_worst_axis_1e-16_ohm_m2": 136}, "ground_state": {"method": "r²SCAN", "program": "dft", "energy_above_hull_meV_per_atom": 0, "magnetic_order": "none"}, "notes_on_the_results": {"notes": ["The plasma frequency is 1.18 eV in the ab plane and 1.47 along c, with a root mean square of 1.29. On their own k-mesh, these sums have 0.080 states per eV and atom at the Fermi level.", "The resistivity times λ is 136 × 10⁻¹⁶ Ω m² in the ab plane and 110 along c, with a harmonic mean of 126.", "In this method it has few carriers, whose number rests on a slight overlap of the bands, so these figures are only rough."]}, "run_times": {"this_property": ["r²SCAN single point with band energies, 2 runs (7 atoms, 400 k-points): 10 s (bands at 65 k-points) and 16 s (bands at 161 k-points) on 4 vCPUs (AMD EPYC).", "r²SCAN single point with band energies, 5 runs (7 atoms, 400 k-points): from 9 s (bands at 330 k-points) to 15 s (bands at 957 k-points) on 16 vCPUs (AMD EPYC), summing to 56 s.", "BoltzTraP2, band interpolation and Boltzmann transport, 4 runs (7 atoms, 6 bands): from 3 s (65 irreducible k-points) to 7 s (957 irreducible k-points) on 4 vCPUs (Intel Xeon), summing to 16 s.", "Together these used 18 vCPU-minutes."]}}